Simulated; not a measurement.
{"formula": "SrLaAgSe2S", "space_group": "Cmcm", "property": "infrared spectrum", "method": {"name": "r²SCAN+rVV10, from the harmonic vibrations at Γ and the Born charges, with the response to a field in r²SCAN", "program": "dft", "known_error": "In our tests of r²SCAN on 200 measured infrared and Raman lines of 41 crystals, half of the frequencies were within 1.6% and nine in ten within 7%, soft ones worst, but no intensity was compared with a measurement."}, "notes": ["By symmetry, the optical modes are 5Ag + 4B1g + B2g + 5B3g, seen in Raman spectra alone; 6B1u + 6B2u + 4B3u, seen in infrared spectra alone; and 2Au, seen in neither.", "Only a few kinds of bond are examined in naming a mode's motion, so it may also stretch others.", "The lines are at their harmonic, transverse frequencies. Stability away from Γ wasn't calculated. Intensities are areas, averaged over directions and for a mole of the formula as it's written. A relative one has the largest as 100, and is null where symmetry forbids the line. Brackets give the direction of the field that is absorbed. Only the main shares of the kinetic energy are given.", "The remaining notes are on the crystal's structure and ground state.", "r²SCAN+rVV10 puts Cu's and Ag's filled d levels too high, so such a compound's gap is typically 0.6 to 1.1 eV too narrow, and can close."], "structure": {"cell": {"a": 4.251, "b": 13.63, "c": 10.77}, "sites": [["Ag", "4c", 0, 0.4772, 0.25], ["Sr", "4c", 0, 0.7426, 0.25], ["La", "4a", 0, 0, 0], ["Se", "8f", 0, 0.352, 0.065], ["S", "4c", 0, 0.0852, 0.25]], "relaxed_in": "r²SCAN+rVV10", "starting_structure": "a calculated one from the Open Quantum Materials Database"}, "values": {"infrared_active_lines": 16, "strongest_line_cm-1": 133, "its_intensity_km_per_mol": 366, "total_intensity_km_per_mol": 1606, "highest_polar_longitudinal_frequency_cm-1": 256, "lines": [{"frequency_cm-1": 50, "symmetry": "B1u (∥ c)", "relative_intensity": 2, "raman_active": false, "kinetic_energy": "La 34%, Sr 30%, Se 27%"}, {"frequency_cm-1": 58, "symmetry": "Au", "relative_intensity": null, "raman_active": false, "kinetic_energy": "Se 53%, La 47%"}, {"frequency_cm-1": 60, "symmetry": "B1g", "relative_intensity": null, "raman_active": true, "kinetic_energy": "Ag 73%, Sr 18%"}, {"frequency_cm-1": 61, "symmetry": "Ag", "relative_intensity": null, "raman_active": true, "kinetic_energy": "Ag 63%, Se 16%"}, {"frequency_cm-1": 65, "symmetry": "B3g", "relative_intensity": null, "raman_active": true, "kinetic_energy": "Sr 56%, Se 31%"}, {"frequency_cm-1": 71, "symmetry": "B3u (∥ a)", "relative_intensity": 1, "raman_active": false, "kinetic_energy": "Ag 70%, Se 20%"}, {"frequency_cm-1": 76, "symmetry": "B2u (∥ b)", "relative_intensity": 2, "raman_active": false, "kinetic_energy": "Ag 51%, Se 25%, La 22%"}, {"frequency_cm-1": 83, "symmetry": "B3g", "relative_intensity": null, "raman_active": true, "kinetic_energy": "Ag 60%, Sr 27%"}, {"frequency_cm-1": 83, "symmetry": "B1u (∥ c)", "relative_intensity": 25, "raman_active": false, "kinetic_energy": "Sr 49%, Se 23%, La 22%"}, {"frequency_cm-1": 84, "symmetry": "B1g", "relative_intensity": null, "raman_active": true, "kinetic_energy": "Sr 67%, Ag 20%"}, {"frequency_cm-1": 92, "symmetry": "B3u (∥ a)", "relative_intensity": 2, "raman_active": false, "kinetic_energy": "Sr 74%, La 23%"}, {"frequency_cm-1": 96, "symmetry": "B1u (∥ c)", "relative_intensity": 0, "raman_active": false, "kinetic_energy": "La 43%, Ag 30%, Se 18%"}, {"frequency_cm-1": 107, "symmetry": "Ag", "relative_intensity": null, "raman_active": true, "kinetic_energy": "Sr 78%"}, {"frequency_cm-1": 115, "symmetry": "B2u (∥ b)", "relative_intensity": 36, "raman_active": false, "kinetic_energy": "Sr 54%, Se 25%, La 19%"}, {"frequency_cm-1": 120, "symmetry": "B2g", "relative_intensity": null, "raman_active": true, "kinetic_energy": "Se 100%"}, {"frequency_cm-1": 125, "symmetry": "B2u (∥ b)", "relative_intensity": 7, "raman_active": false, "kinetic_energy": "La 59%, Sr 20%, Se 16%"}, {"frequency_cm-1": 126, "symmetry": "B1g", "relative_intensity": null, "raman_active": true, "kinetic_energy": "Se 87%"}, {"frequency_cm-1": 126, "symmetry": "Au", "relative_intensity": null, "raman_active": false, "kinetic_energy": "La 53%, Se 47%"}, {"frequency_cm-1": 133, "symmetry": "B3u (∥ a)", "relative_intensity": 100, "raman_active": false, "kinetic_energy": "Se 48%, La 44%"}, {"frequency_cm-1": 134, "symmetry": "B3g", "relative_intensity": null, "raman_active": true, "kinetic_energy": "Se 78%"}, {"frequency_cm-1": 134, "symmetry": "B1u (∥ c)", "relative_intensity": 61, "raman_active": false, "kinetic_energy": "Se 46%, La 37%, Ag 15%"}, {"frequency_cm-1": 146, "symmetry": "Ag", "relative_intensity": null, "raman_active": true, "kinetic_energy": "Se 92%"}, {"frequency_cm-1": 169, "symmetry": "B1u (∥ c)", "relative_intensity": 1, "raman_active": false, "kinetic_energy": "Se 51%, La 26%, Ag 21%", "motion": "stretches Ag–Se"}, {"frequency_cm-1": 172, "symmetry": "B2u (∥ b)", "relative_intensity": 35, "raman_active": false, "kinetic_energy": "La 55%, Se 41%"}, {"frequency_cm-1": 176, "symmetry": "B2u (∥ b)", "relative_intensity": 1, "raman_active": false, "kinetic_energy": "Se 61%, Ag 19%", "motion": "stretches Ag–Se"}, {"frequency_cm-1": 176, "symmetry": "Ag", "relative_intensity": null, "raman_active": true, "kinetic_energy": "Se 75%, Ag 22%", "motion": "stretches Ag–Se"}, {"frequency_cm-1": 178, "symmetry": "B3g", "relative_intensity": null, "raman_active": true, "kinetic_energy": "Se 76%, Ag 23%", "motion": "stretches Ag–Se"}, {"frequency_cm-1": 205, "symmetry": "B1u (∥ c)", "relative_intensity": 77, "raman_active": false, "kinetic_energy": "S 83%"}, {"frequency_cm-1": 223, "symmetry": "B1g", "relative_intensity": null, "raman_active": true, "kinetic_energy": "S 92%", "motion": "stretches Ag–S"}, {"frequency_cm-1": 224, "symmetry": "B3u (∥ a)", "relative_intensity": 53, "raman_active": false, "kinetic_energy": "S 91%", "motion": "stretches Ag–S"}, {"frequency_cm-1": 229, "symmetry": "B2u (∥ b)", "relative_intensity": 37, "raman_active": false, "kinetic_energy": "S 90%", "motion": "stretches Ag–S"}, {"frequency_cm-1": 231, "symmetry": "Ag", "relative_intensity": null, "raman_active": true, "kinetic_energy": "S 91%", "motion": "stretches Ag–S"}, {"frequency_cm-1": 249, "symmetry": "B3g", "relative_intensity": null, "raman_active": true, "kinetic_energy": "S 97%"}]}, "ground_state": {"method": "r²SCAN+rVV10", "program": "dft", "energy_above_hull_meV_per_atom": 26, "magnetic_order": "none"}, "notes_on_the_results": {"notes": ["The Born charges, as means over directions and each element's atoms, are 0.57 for Ag, 2.82 for Sr, 3.83 for La, −2.36 for Se and −2.51 for S. A line's dipole needn't follow from the mean Born charges, since their principal values run from 2.70 to 4.45 for La, from −2.69 to −1.85 for Se and from −3.05 to −2.11 for S."]}, "run_times": {"this_property": ["r²SCAN+rVV10 finite-difference Γ-point phonons with their ground state (12 atoms, 81 k-points): 95 s on 16 vCPUs (AMD EPYC).", "r²SCAN DFPT permittivity and Born charges with their ground state (12 atoms, 81 k-points, further k-points of its own for the field's response): 35 s on 16 vCPUs (AMD EPYC).", "Together these used 35 vCPU-minutes."]}}